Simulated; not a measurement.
{"material": "Ta₂Ni on 3C-SiC(001)", "family": "contacts to silicon carbide", "design": {"semiconductor": "3C-SiC", "face": "(001)", "contact": "Ta2Ni"}, "name": "Ta₂Ni on 3C-SiC(001)", "semiconductor": "3C-SiC", "semiconductor_face": "(001)", "contact": "Ta2Ni", "contact_structure": "relaxed from COD 1524530", "contact_space_group": "I4/mcm", "spin": "none, so any magnetic order is left out", "terminating_element": null, "segregated_element": null, "method": "Periodic cells of alternating semiconductor and contact, each with two interfaces and its own orientation of the contact, which takes the strain. The learned potential PET-MAD chose each cell's endings and arrangement. Our DFT code then relaxed all but the semiconductor's middle in r²SCAN (PAW, 480 eV). A barrier joins r²SCAN's Fermi level to the bulk's HSE06 band edges through the electrostatic potential in that middle, with spin–orbit coupling in the valence edge. It and the interface energy are means of the cell's two interfaces. The interface energy is against the bulk semiconductor and the strained contact, whose strain energy is the learned potential's, at the chemical potentials given, which are in the middle of any range that is left free, and against the pure element for any added atoms. That with no reservoir has each cell at the potentials that favour it least, of those that the two crystals allow. A relaxation has settled once its forces are under 0.12 eV/Å and the next step promises under 0.03 eV, or once they are under 0.35 eV/Å and two steps have gained under 0.03 eV.", "check_against_measurements": {"summary": "This method failed its comparison with measurements on such contacts. Against 8 published barriers of cleanly laid or reacted contacts on bare 6H-SiC, it was 0.39 eV off (root mean square), and 0.18 eV too high on average. Seven more, on oxygen-covered 3C-SiC, were 0.71 eV too low. Over all 15, the difference between two contacts was 0.51 eV off, which is worse than the 0.41 eV of predicting none, and had the right sign in only 12 of 23 pairs that differ by 0.2 eV or more. Most compounds, and interface energies, are unchecked. The calculated gaps are 0.11 to 0.14 eV under the measured ones in Hara's thesis (Kyoto University). So these values are this method's, and aren't known to be a real contact's.", "properties": {}}, "notes": ["with one cell, the barrier is that of the arrangement found, and another search could give a different one", "every interface is clean and at 0 K; the search lets the outer 3 to 4 Å of each crystal mix, which for a reactive metal can take up most or all of the contact, as that may be only 11 Å thick", "the search is short and can miss the lowest arrangement, and the barriers have no image lowering or band bending", "the k-mesh is shifted to leave out the zone's centre, so states at a band's very edge aren't sampled; a negative barrier means that the Fermi level lies in the band, and its size is rough", "VASP supplied the band edges' small steps from the k-mesh to the true extrema, and the spin–orbit shift"], "electron_barrier_eV": 0.46, "hole_barrier_eV": 1.76, "hse06_band_gap_eV": 2.22, "interface_energy_J_per_m2": 1.65, "interface_energy_with_no_reservoir_J_per_m2": 1.81, "values_are": "means over the cells", "cells_without_a_result": 0, "barrier_standard_error_eV": 0.27, "barrier_standard_error_is": "from the 0.27 eV by which such a contact's cells usually scatter", "chemical_potentials_against_the_elements_eV": {"Si": -0.36, "C": -0.36, "Ta": -0.19, "Ni": -0.38}, "cells": [{"contact_face": "(001)", "contact_strains_percent": [-0.5, -0.5], "area_angstrom2": 37.9, "formula": "C36Ni12Si36Ta20", "electron_barrier_eV": 0.46, "hole_barrier_eV": 1.76, "interface_energy_J_per_m2": 1.65, "rough_electron_barriers_at_the_semiconductors_upper_and_lower_faces_from_the_field_in_its_middle_eV": [0.34, 0.59], "k_mesh": [4, 4, 1], "largest_force_eV_per_angstrom": 0.046, "relaxation_settled": true, "thickest_mixed_layer_angstrom": 0.6, "contact_atoms": 32, "contact_atoms_over_3.6_angstrom_from_the_semiconductors": 17, "structure_from_the_learned_potential": {"lattice_angstrom": [[6.157, 0.0, 0.0], [0.0, 6.157, 0.0], [-2.75, -2.77, 32.531]], "species": ["Ni", "Ni", "Ta", "Ta", "Ta", "Ta", "C", "Ni", "C", "C", "Si", "Si", "Si", "Si", "C", "C", "C", "C", "Si", "Si", "Si", "Si", "C", "C", "C", "C", "Si", "Si", "Si", "Si", "C", "C", "C", "C", "Si", "Si", "Si", "Si", "C", "C", "C", "C", "Si", "Si", "Si", "Si", "C", "C", "C", "C", "Si", "Si", "Si", "Si", "C", "C", "C", "C", "Si", "Si", "Si", "Si", "C", "C", "C", "C", "Si", "Si", "Si", "Si", "C", "C", "C", "C", "Si", "Si", "Si", "Si", "Ni", "C", "Ni", "Ni", "Ta", "Ta", "Ta", "Ta", "Ni", "Ni", "Ta", "Ta", "Ta", "Ta", "Ni", "Ni", "Ta", "Ta", "Ta", "Ta", "Ni", "Ni", "Ta", "Ta", "Ta", "Ta"], "cartesian_positions_angstrom": [[5.006, 0.864, -12.131], [1.966, 3.912, -12.028], [2.981, 5.985, -10.876], [5.994, 5.065, -10.803], [0.908, 1.814, -10.76], [4.054, 2.931, -10.742], [4.969, 1.04, -10.222], [1.742, 3.876, -9.636], [1.474, 6.074, -9.293], [4.637, 6.115, -9.254], [6.041, 3.148, -8.279], [3.236, 3.08, -8.162], [3.04, 6.121, -8.154], [0.01, 6.131, -8.126], [6.141, 1.569, -7.136], [3.078, 1.524, -7.102], [3.1, 4.614, -7.048], [6.146, 4.617, -7.047], [1.528, 1.556, -6.019], [4.62, 1.541, -6.0], [1.539, 4.604, -5.986], [4.626, 4.621, -5.958], [1.535, 0.007, -4.918], [1.54, 3.073, -4.903], [4.621, 0.011, -4.894], [4.616, 3.073, -4.898], [3.079, 3.079, -3.81], [3.079, 0.0, -3.81], [6.157, 3.079, -3.81], [6.157, 0.0, -3.81], [3.079, 4.618, -2.721], [3.079, 1.539, -2.721], [6.157, 4.618, -2.721], [6.157, 1.539, -2.721], [4.618, 1.539, -1.633], [4.618, 4.618, -1.633], [1.539, 1.539, -1.633], [1.539, 4.618, -1.633], [4.618, 3.079, -0.544], [4.618, 0.0, -0.544], [1.539, 3.079, -0.544], [1.539, 0.0, -0.544], [0.0, 0.0, 0.544], [0.0, 3.079, 0.544], [3.079, 0.0, 0.544], [3.079, 3.079, 0.544], [0.0, 1.539, 1.633], [0.0, 4.618, 1.633], [3.079, 1.539, 1.633], [3.079, 4.618, 1.633], [1.539, 4.618, 2.721], [1.539, 1.539, 2.721], [4.618, 4.618, 2.721], [4.618, 1.539, 2.721], [1.539, 0.0, 3.81], [1.539, 3.079, 3.81], [4.618, 0.0, 3.81], [4.618, 3.079, 3.81], [3.081, 3.076, 4.894], [3.078, -0.001, 4.895], [6.156, 3.078, 4.899], [6.159, -0.004, 4.895], [6.151, 1.532, 5.989], [3.085, 1.54, 5.991], [3.074, 4.613, 5.99], [0.005, 4.619, 6.003], [1.54, 1.521, 7.056], [4.61, 4.645, 7.066], [4.62, 1.535, 7.084], [1.552, 4.6, 7.092], [4.642, 3.106, 8.145], [1.552, -0.006, 8.155], [1.538, 3.038, 8.182], [4.594, 0.01, 8.206], [0.019, 6.119, 9.244], [3.168, 3.105, 9.256], [6.114, 3.194, 9.303], [3.062, 6.157, 9.412], [1.557, 1.749, 10.016], [0.113, 4.709, 10.447], [5.323, 1.446, 10.731], [2.296, 4.385, 10.772], [4.366, 5.256, 11.911], [1.138, 0.144, 11.971], [3.227, 2.139, 12.004], [0.231, 3.27, 12.07], [5.324, 1.156, 13.169], [2.304, 4.251, 13.182], [3.254, 0.172, 14.392], [1.309, 2.117, 14.428], [4.381, 3.266, 14.398], [0.177, 5.218, 14.422], [2.282, 4.238, 15.61], [5.347, 1.159, 15.618], [0.176, 3.266, 16.829], [4.381, 5.212, 16.829], [1.304, 0.178, 16.834], [3.256, 2.134, 16.832], [5.357, 1.156, 18.052], [2.277, 4.241, 18.027], [3.281, 0.181, 19.271], [1.308, 2.119, 19.231], [4.378, 3.244, 19.252], [0.166, 5.23, 19.271]]}, "structure_relaxed_in_r2scan": {"lattice_angstrom": [[6.157, 0.0, 0.0], [0.0, 6.157, 0.0], [-2.76, -2.756, 32.53]], "species": ["Ni", "Ni", "Ta", "Ta", "Ta", "Ta", "C", "Ni", "C", "C", "Si", "Si", "Si", "Si", "C", "C", "C", "C", "Si", "Si", "Si", "Si", "C", "C", "C", "C", "Si", "Si", "Si", "Si", "C", "C", "C", "C", "Si", "Si", "Si", "Si", "C", "C", "C", "C", "Si", "Si", "Si", "Si", "C", "C", "C", "C", "Si", "Si", "Si", "Si", "C", "C", "C", "C", "Si", "Si", "Si", "Si", "C", "C", "C", "C", "Si", "Si", "Si", "Si", "C", "C", "C", "C", "Si", "Si", "Si", "Si", "Ni", "C", "Ni", "Ni", "Ta", "Ta", "Ta", "Ta", "Ni", "Ni", "Ta", "Ta", "Ta", "Ta", "Ni", "Ni", "Ta", "Ta", "Ta", "Ta", "Ni", "Ni", "Ta", "Ta", "Ta", "Ta"], "cartesian_positions_angstrom": [[5.01, 0.819, -12.169], [1.964, 3.894, -12.067], [2.996, 5.914, -10.846], [6.013, 5.028, -10.791], [0.927, 1.741, -10.788], [4.067, 2.918, -10.732], [4.996, 1.015, -10.242], [1.731, 3.765, -9.674], [1.486, 6.061, -9.294], [4.642, 6.109, -9.257], [6.048, 3.13, -8.284], [3.233, 3.083, -8.168], [3.042, 6.127, -8.148], [0.01, 6.124, -8.133], [6.139, 1.559, -7.134], [3.082, 1.529, -7.099], [3.105, 4.62, -7.05], [6.143, 4.611, -7.051], [1.528, 1.553, -6.023], [4.62, 1.537, -6.0], [1.539, 4.604, -5.992], [4.627, 4.625, -5.958], [1.535, 0.006, -4.915], [1.54, 3.073, -4.904], [4.622, 0.01, -4.887], [4.616, 3.072, -4.898], [3.079, 3.079, -3.81], [3.079, 0.0, -3.81], [6.157, 3.079, -3.81], [6.157, 0.0, -3.81], [3.079, 4.618, -2.721], [3.079, 1.539, -2.721], [6.157, 4.618, -2.721], [6.157, 1.539, -2.721], [4.618, 1.539, -1.633], [4.618, 4.618, -1.633], [1.539, 1.539, -1.633], [1.539, 4.618, -1.633], [4.618, 3.079, -0.544], [4.618, 0.0, -0.544], [1.539, 3.079, -0.544], [1.539, 0.0, -0.544], [0.0, 0.0, 0.544], [0.0, 3.079, 0.544], [3.079, 0.0, 0.544], [3.079, 3.079, 0.544], [0.0, 1.539, 1.633], [0.0, 4.618, 1.633], [3.079, 1.539, 1.633], [3.079, 4.618, 1.633], [1.539, 4.618, 2.721], [1.539, 1.539, 2.721], [4.618, 4.618, 2.721], [4.618, 1.539, 2.721], [1.539, 0.0, 3.81], [1.539, 3.079, 3.81], [4.618, 0.0, 3.81], [4.618, 3.079, 3.81], [3.081, 3.079, 4.901], [3.078, 0.003, 4.901], [6.154, 3.08, 4.903], [6.156, 0.001, 4.898], [6.148, 1.535, 5.989], [3.085, 1.542, 5.998], [3.074, 4.619, 5.993], [-0.0, 4.624, 5.998], [1.534, 1.529, 7.062], [4.61, 4.652, 7.076], [4.62, 1.544, 7.101], [1.542, 4.609, 7.092], [4.632, 3.115, 8.153], [1.55, -0.004, 8.16], [1.522, 3.055, 8.173], [4.603, 0.02, 8.222], [0.03, 6.089, 9.27], [3.147, 3.124, 9.259], [6.105, 3.173, 9.317], [3.073, 6.154, 9.426], [1.583, 1.72, 10.02], [0.137, 4.681, 10.461], [5.377, 1.41, 10.754], [2.385, 4.421, 10.815], [4.44, 5.215, 11.933], [1.186, 0.146, 11.983], [3.251, 2.138, 11.962], [0.291, 3.242, 12.017], [5.338, 1.135, 13.192], [2.32, 4.238, 13.206], [3.271, 0.159, 14.365], [1.347, 2.102, 14.407], [4.421, 3.257, 14.379], [0.2, 5.203, 14.421], [2.312, 4.221, 15.614], [5.372, 1.15, 15.611], [0.192, 3.258, 16.824], [4.408, 5.209, 16.834], [1.336, 0.178, 16.839], [3.266, 2.125, 16.825], [5.379, 1.146, 18.031], [2.289, 4.243, 18.014], [3.284, 0.188, 19.296], [1.327, 2.108, 19.245], [4.396, 3.246, 19.259], [0.183, 5.224, 19.297]]}}], "notes_on_the_results": {"notes": ["the search could add or remove atoms at the chemical potentials given, as if from a reservoir, and the interface energy includes what that gained; had the two crystals been their only source, with pure elements left over, the same cells would give 1.81 J/m², or less if those elements reacted in turn"]}, "run_times": ["structure search with the learned potential PET-MAD, 2 runs (104 to 194 atoms): 407 to 1,225 s each on 16 vCPUs (AMD EPYC, Intel Xeon).", "r²SCAN relaxation in our DFT code (104 atoms): 46 s on 16 vCPUs (AMD EPYC).", "r²SCAN single point in our DFT code (104 atoms): 243 s on 16 vCPUs (AMD EPYC)."]}